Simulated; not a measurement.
{"film": "amorphous La₂Si₂O₇", "guest": "Cu", "charge": "+1", "method": "Plane-wave PAW DFT in our DFT code, at Γ, in fixed periodic cells with one added atom of the guest. Many starts were proposed by a learned potential, and r²SCAN found every structure here, with a cutoff of 330 eV, coarse grids and a held total spin. Energies are single points at those structures, with a free spin and the program's search for lower electronic states, in r²SCAN, r²SCAN+rVV10 and PBEsol at 570 eV, and in HSE06 and DD-PBE0 at 510 eV. (The cutoffs are smooth, and the program's warnings quote their upper ends, 10% higher.) Another method may prefer another site, spin or path than r²SCAN's. DD-PBE0 is PBE0 with 1/ε∞ of exact exchange, here 0.31. A full shell with a wide gap was tested for a magnetic state only in r²SCAN. There is no spin–orbit coupling, and no thermal or zero-point term. A cell's highest filled and lowest empty Kohn–Sham levels are given where they lie at the guest, shifted for its images, which can put them outside the gap.", "cells": "The film is modelled by 6 periodic cells, with no surface, which were chosen from 8 for a low energy, a wide gap and few dangling bonds. First the learned potential PET-MAD-S 1.6 quenched them from the melt at a median rate of about 70 K/ps, with springs to keep hot anions from pairing. r²SCAN, in an earlier build of our DFT code, then aged each by keeping whichever of over 100 local disturbances lowered it, and r²SCAN+rVV10 relaxed it to zero stress. This record uses 2 of them.", "check_against_measurements": "This film and charge haven't been checked. In the method's main check, which it missed, singly charged ions' barriers in SiO₂ and As₂Se₃ were about a quarter too low. Six looser comparisons were from 56% too low to 31% too high, and four disputed or doubtful measurements were missed by factors of 2 to 9.", "known_errors": "Cells' barriers scatter by a median 21% of their mean. A missed chain leaves a barrier too high, and a missed site too low. Searched twice as hard from another seed, 11 barriers under 2.8 eV moved by a mean of 7% (37% at worst). Higher ones are usually too high: 11 moved by a mean of 12% (39% at worst), mostly downwards. The RPA, at r²SCAN's structures, differed from 113 full shells' barriers by a mean of 4%, and VASP's r²SCAN from 14 barriers by 1%. In cells four times as large, 9 barriers at charge +1 moved by a mean of 1.4%, and 3 other saddles weren't found again. Real films have rarer and deeper traps, and other defects, than a few small cells do.", "film_alone": {"atoms_in_a_cell": {"La": 20, "O": 70, "Si": 20}, "density_g_per_cm3": 4.71, "r²SCAN_permittivity_at_Γ_as_a_median_of_three_cells": {"static": 13.55, "optical": 3.24}, "gap_at_Γ_eV": {"r²SCAN": 4.78, "r²SCAN+rVV10": 4.72, "PBEsol": 4.19, "HSE06": 6.01, "DD-PBE0": 7.32}}, "definitions": "A cell's barrier is the highest top on the lowest chain of hops found that takes the guest from its lowest site to a site at least 10 Å away, and counts from the lowest site. The search, in r²SCAN, pulled the guest from the low sites in many directions, ran elastic bands between some of them, converged the saddles that mattered, and relaxed to both sides of each. The other methods were run only at the first site and r²SCAN's one or two highest tops, so they can miss their own highest. It's that atom's own barrier, with no field and no other defect. The charge is the whole cell's, and the barrier has no correction for its images. The film's strain energy is that of its atoms as they stand, with the guest taken away, over the untouched film. Its lasting change compares the last site with the first, each emptied and relaxed. Two of the film's atoms count as bonded up to 0.33 Å over their covalent radii's sum, unless both are Si, Ge, B or P and they share two or more N, O or C neighbours. A bond is listed as broken or made only if their distance also changes by over 0.5 Å, and a metal's contacts with metals, Si or Ge aren't listed.", "this_charge's_mean_energy_over_the_stablest_at_mid-gap_eV": {"r²SCAN": 0.0, "HSE06": 0.0}, "mean_barrier_eV": {"r²SCAN": 1.76, "r²SCAN+rVV10": 1.77, "PBEsol": 1.54, "HSE06": 1.71, "DD-PBE0": 1.7}, "methods_spread_percent_of_r²SCAN's": 13, "methods_agree_on_the_cells'_order": true, "rates": {"about": "log₁₀ of the rate a second of such a move, from each method's mean barrier, with an assumed prefactor of 10¹³ a second, no field, and the film and the charge unchanged. An error of 0.2 eV is 1.5 powers of ten at 400 °C.", "100 °C": {"r²SCAN": -10.8, "r²SCAN+rVV10": -10.9, "PBEsol": -7.8, "HSE06": -10.1, "DD-PBE0": -10.0, "r²SCAN's_slowest_and_fastest_cells": [-14.5, -7.1]}, "400 °C": {"r²SCAN": -0.2, "r²SCAN+rVV10": -0.3, "PBEsol": 1.5, "HSE06": 0.2, "DD-PBE0": 0.3, "r²SCAN's_slowest_and_fastest_cells": [-2.3, 1.9]}}, "by_cell": {"cell 1": {"search": "5 paths that a learned potential proposed, 556 pulls (12 of them drawing together atoms of the film that had lost a bond) and 18 bands met 207 sites and 63 converged saddles, in 23,328 force calls, of which the last 3,728 gained little or nothing. It had gone on from a lower site that was found after it first ended.", "barrier_eV": {"r²SCAN": 2.04, "r²SCAN+rVV10": 2.05, "PBEsol": 1.74, "HSE06": 1.98, "DD-PBE0": 1.98, "RPA on r²SCAN's orbitals, at Γ only, with a screening cutoff of 400 eV": 2.15}, "r²SCAN": {"lowest_site": {"film's_bonds_changed": {"broken": {"La–O": 41, "Si–O": 1}, "made": {"La–O": 41, "Si–O": 1}}, "neighbours_Å": "O 1.87, O 1.90, O 2.23", "guest's_Bader_charge_e": 0.67, "cell's_moment_μB": 0, "highest_filled_level": {"over_the_film's_valence_edge_eV": 1.52, "share_on_the_guest": 0.77}, "film's_strain_energy_eV": -0.12, "atoms_within_3.6_Å_of_the_guest_xyz": "O -1.42 1.10 0.53; O 1.23 -1.37 -0.48; O -0.07 -1.01 1.98; Si 0.35 -2.73 -0.78; Si -2.83 0.28 0.47; O -0.85 -2.34 -1.79; O 2.72 0.43 1.40; O -2.84 -1.36 0.53; Si -0.04 -0.21 3.41; O -0.05 -3.38 0.66; La 2.12 -1.93 1.92; O 0.05 1.40 3.20"}, "highest_top": {"distance_from_the_lowest_site_Å": 7.7, "film's_bonds_changed_since_then": {"broken": {"La–O": 1}, "made": {"La–O": 1}}, "neighbours_Å": "O 1.93, O 2.07, O 2.41, O 2.52, O 2.57, La 2.89, La 3.02", "guest's_Bader_charge_e": 0.67, "cell's_moment_μB": 0, "highest_filled_level": {"over_the_film's_valence_edge_eV": 1.14, "share_on_the_guest": 0.78}, "film's_strain_energy_eV": 0.05, "atoms_within_3.6_Å_of_the_guest_xyz": "O 1.29 0.89 1.12; O -2.02 0.04 0.42; O 0.99 0.01 -2.20; O -1.09 1.91 -1.21; O -1.07 -2.34 -0.12; Si -2.27 -1.34 -0.54; Si -2.15 1.67 -0.01; O 2.13 -1.61 0.64; Si 2.21 -0.34 1.66; La 1.09 -2.30 -1.38; La 1.28 2.46 -1.19; O -2.21 -0.91 -2.09; O -1.85 2.53 1.32; O -0.91 -1.79 2.85"}, "hops": [{"top_eV": 1.85, "neighbours_at_the_top_Å": "O 1.95, O 2.12, O 2.54", "next_site_eV": 0.21, "neighbours_there_Å": "O 1.85, O 1.87, O 2.29", "guest_moves_Å": 3.1, "film's_largest_move_Å": 0.3}, {"top_eV": 1.78, "neighbours_at_the_top_Å": "O 1.93, O 2.13, O 2.16, O 2.27, O 2.46, La 2.67", "next_site_eV": 1.19, "neighbours_there_Å": "O 1.95, O 2.01, O 2.09, O 2.40", "guest_moves_Å": 4.5, "film's_largest_move_Å": 0.3, "lesser_sites_passed": 1}, {"top_eV": 2.04, "neighbours_at_the_top_Å": "O 1.93, O 2.07, O 2.41, O 2.52, O 2.57, La 2.89, La 3.02", "next_site_eV": 1.18, "neighbours_there_Å": "O 1.86, O 1.90, O 2.22, La 3.04", "guest_moves_Å": 3.7, "film's_largest_move_Å": 1.5, "lesser_sites_passed": 2}, {"top_eV": 1.92, "neighbours_at_the_top_Å": "O 1.91, O 2.01, O 2.13, La 2.99", "next_site_eV": 1.74, "neighbours_there_Å": "O 1.81, O 1.84, O 2.46, La 2.94, La 3.04", "guest_moves_Å": 1.8, "film's_largest_move_Å": 0.7}], "film's_bonds_changed_at_the_end": {"broken": {"La–O": 3}, "made": {"La–O": 6}}, "lasting_change_in_the_film_eV": 0.0}}, "cell 2": {"search": "483 pulls and 23 bands met 119 sites and 38 converged saddles, in 15,723 force calls, of which the last 3,834 gained little or nothing.", "barrier_eV": {"r²SCAN": 1.49, "r²SCAN+rVV10": 1.5, "PBEsol": 1.34, "HSE06": 1.44, "DD-PBE0": 1.43}, "r²SCAN": {"lowest_site": {"film's_bonds_changed": {"broken": {"La–O": 7}, "made": {"La–O": 4}}, "neighbours_Å": "O 1.80, O 1.85", "guest's_Bader_charge_e": 0.61, "cell's_moment_μB": 0, "highest_filled_level": {"over_the_film's_valence_edge_eV": 0.78, "share_on_the_guest": 0.72}, "film's_strain_energy_eV": 0.76, "atoms_within_3.6_Å_of_the_guest_xyz": "O -0.11 1.11 -1.41; O 0.05 -0.99 1.57; O 0.67 -2.46 -0.83; Si 1.26 -0.43 2.45; O -2.12 1.47 1.53; O 1.10 1.24 2.50; O -2.66 -1.12 0.97; La -2.22 2.12 -0.75; La -1.13 -2.93 0.63; O -0.39 3.33 0.36; La 1.75 2.82 -0.59; O 3.13 0.66 -1.26; O 2.67 -0.99 1.98; La -0.13 0.11 -3.50; Si -2.88 0.11 2.03; La 3.09 -1.67 -0.62"}, "highest_top": {"distance_from_the_lowest_site_Å": 4.4, "film's_bonds_changed_since_then": {"made": {"La–O": 1}}, "neighbours_Å": "O 1.89, O 1.90, O 2.49, O 2.57, O 2.57, La 2.76", "guest's_Bader_charge_e": 0.68, "cell's_moment_μB": 0, "highest_filled_level": {"over_the_film's_valence_edge_eV": 1.03, "share_on_the_guest": 0.73}, "film's_strain_energy_eV": 0.87, "atoms_within_3.6_Å_of_the_guest_xyz": "O -1.88 0.12 -0.04; O 1.82 0.56 -0.02; O -0.63 -1.22 -2.07; Si 1.42 2.05 -0.57; O -0.36 -2.39 0.88; O 0.51 1.66 -1.90; Si -2.04 -0.72 -1.46; La 1.51 -1.05 2.06; O -0.71 -0.34 2.72; O 0.51 2.94 0.42; O 2.15 -2.15 -1.26; La -2.38 -1.71 1.65; La 1.62 -0.57 -3.00"}, "hops": [{"top_eV": 0.93, "neighbours_at_the_top_Å": "O 1.85, O 1.94, O 2.22, La 2.86, La 3.06", "next_site_eV": 0.63, "neighbours_there_Å": "O 1.77, O 1.84, La 2.98", "guest_moves_Å": 2.0, "film's_largest_move_Å": 0.7, "lesser_sites_passed": 1}, {"top_eV": 1.49, "neighbours_at_the_top_Å": "O 1.89, O 1.90, O 2.49, O 2.57, O 2.57, La 2.76", "next_site_eV": 0.78, "neighbours_there_Å": "O 1.97, O 2.00, O 2.05, O 2.45", "guest_moves_Å": 4.9, "film's_largest_move_Å": 0.7, "lesser_sites_passed": 3}, {"top_eV": 1.41, "neighbours_at_the_top_Å": "O 1.85, O 2.05, O 2.18", "next_site_eV": 0.67, "neighbours_there_Å": "O 1.82, O 1.83, O 2.42", "guest_moves_Å": 4.0, "film's_largest_move_Å": 1.5, "lesser_sites_passed": 3}, {"top_eV": 1.14, "neighbours_at_the_top_Å": "O 1.88, O 1.92, O 2.37, O 2.44, La 2.99", "next_site_eV": 0.9, "neighbours_there_Å": "O 1.82, O 1.82, La 2.99", "guest_moves_Å": 3.1, "film's_largest_move_Å": 0.6, "lesser_sites_passed": 3}], "film's_bonds_changed_at_the_end": {"broken": {"La–O": 9}, "made": {"La–O": 8}}, "lasting_change_in_the_film_eV": 0.11}}}, "run_times": ["further relaxations at one charge, in r²SCAN at the searches' cutoff, in our DFT code, 2 runs (111 atoms): 67 to 76 s each on one H200.", "a stretch of the search for hops, in r²SCAN at the searches' cutoff, in our DFT code, 2 runs (111 atoms): 861 to 1,487 s each on one H200.", "bands that could complete a lower chain, in r²SCAN at the searches' cutoff, in our DFT code, 3 runs (111 atoms): 36 to 42 s each on one H100.", "relaxations of the film with the guest taken out, in r²SCAN at the searches' cutoff, in our DFT code, 3 runs (110 atoms): 237 to 381 s each on 4 vCPUs (AMD EPYC 9755).", "single points in r²SCAN, with the search for lower states, in our DFT code, 9 runs (110 to 111 atoms): 70 to 703 s each on 8 vCPUs (AMD EPYC 9755).", "a stretch of the search for hops, in r²SCAN at the searches' cutoff, in our DFT code, 3 runs (111 atoms): 359 to 1,542 s each on one H100.", "searches for saddles and their ends with a learned potential, and not DFT, 2 runs (111 atoms): 247 to 256 s each on one shared H100.", "saddles from proposed paths, in r²SCAN at the searches' cutoff, in our DFT code (111 atoms): 72 s on one H100.", "single points in r²SCAN, then r²SCAN+rVV10, then PBEsol, with the search for lower states, in our DFT code, 6 runs (111 atoms): 141 to 240 s each on 8 vCPUs (AMD EPYC, AMD EPYC 9755).", "single points in HSE06, then DD-PBE0, with the search for lower states, in our DFT code, 5 runs (111 atoms): 16 to 34 s each on one H100.", "single point with r²SCAN, then the RPA, in our DFT code, 3 runs (111 atoms): 51 to 53 s each on one H100.", "single points in HSE06, then DD-PBE0, with the search for lower states, in our DFT code (111 atoms): 21 s on one H200."]}